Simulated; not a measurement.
{"formula": "Ca3V2O8", "space_group": "C2/m", "property": "Seebeck coefficient against doping and temperature", "of": {"carriers": "electrons"}, "method": {"name": "Boltzmann equation at a constant relaxation time, on HSE06's bands with spin–orbit coupling, as our own script fitted them to its levels and r²SCAN's", "program": "The DFT code and BoltzTraP2 26.3.1", "known_error": "In our only tests with gaps over 1 eV in r²SCAN, on three oxides and TiCoSb, whose gaps reach 2.2 eV, it fell short of all 14 measured coefficients, typically by a third."}, "notes": ["BoltzTraP2 interpolated the bands from 161 k-points that symmetry leaves distinct, and misses further points near the edges by about 1 meV.", "Each mass is that of one parabolic band with as many electrons and the same conductivity or Seebeck coefficient.", "The values without an axis are for grains of all orientations side by side. In so low a symmetry the axes are the conductivity's principal ones, which are found anew at each doping and temperature.", "While one sign of carrier conducts, the coefficient depends on how the relaxation time changes with energy, and not on its length. The second set of values has scattering in proportion to the density of states, which in doped crystals missed measurements by more, nearly always falling short, and sometimes had the wrong sign.", "Doping only moves the Fermi level in the static crystal's bands, which is crude at 10²¹ per cm³. Phonon drag and polarons are left out, and whether the crystal can be so doped or so heated isn't calculated.", "The remaining notes are on the crystal's structure and ground state.", "In our tests on thirteen oxides of pentavalent V, the gap in r²SCAN was from 13% narrower than the measured one to 30% wider, and more often wider."], "caution": "Some of these results are doubtful; see the notes after them.", "structure": {"cell": {"a": 9.819, "b": 5.498, "c": 6.838, "beta": 114.37}, "sites": [["Ca", "2a", 0, 0, 0], ["Ca", "4i", 0.1763, 0, 0.5851], ["V", "4i", 0.3943, 0, 0.2079], ["O", "4i", 0.2577, 0, 0.3055], ["O", "4i", 0.3177, 0, 0.9387], ["O", "8j", -0.0013, 0.2407, 0.2947]], "relaxed_in": "r²SCAN", "starting_structure": "a calculated one from the Materials Project"}, "values": {"net_doping_per_cm3": [1e+18, 1e+19, 1e+20, 1e+21], "seebeck_coefficient_microvolt_per_K": {"300 K": [-648, -450, -258, -104], "600 K": [-742, -544, -347, -160], "900 K": [-791, -593, -395, -200]}, "seebeck_coefficient_with_scattering_by_density_of_states_microvolt_per_K": {"300 K": [-580, -382, -192, -38], "600 K": [-673, -475, -278, -93], "900 K": [-728, -530, -332, -139]}, "seebeck_coefficient_by_axis_microvolt_per_K": {"best conducting": {"300 K": [-646, -448, -256, -96], "600 K": [-735, -537, -340, -151], "900 K": [-785, -587, -389, -196]}, "second": {"300 K": [-648, -451, -259, -106], "600 K": [-746, -547, -351, -164], "900 K": [-791, -592, -394, -200]}, "third": {"300 K": [-652, -454, -262, -110], "600 K": [-749, -551, -354, -167], "900 K": [-798, -600, -402, -208]}}, "conductivity_over_relaxation_time_1e18_per_ohm_m_s": {"300 K": [0.013, 0.13, 1.3, 11], "600 K": [0.0092, 0.092, 0.9, 7.7], "900 K": [0.0062, 0.061, 0.61, 5.4]}, "conductivity_over_relaxation_time_by_axis_1e18_per_ohm_m_s": {"best conducting": {"300 K": [0.016, 0.16, 1.6, 13], "600 K": [0.011, 0.11, 1.1, 8.9], "900 K": [0.0071, 0.07, 0.69, 6.0]}, "second": {"300 K": [0.012, 0.12, 1.2, 9.9], "600 K": [0.0085, 0.085, 0.83, 7.2], "900 K": [0.0057, 0.057, 0.57, 5.0]}, "third": {"300 K": [0.011, 0.11, 1.1, 9.6], "600 K": [0.0082, 0.082, 0.8, 7.0], "900 K": [0.0057, 0.057, 0.56, 5.0]}}, "fermi_level_above_the_conduction_band_bottom_eV": {"300 K": [-0.13, -0.07, 0.0, 0.09], "600 K": [-0.33, -0.21, -0.09, 0.05], "900 K": [-0.56, -0.38, -0.2, -0.01]}, "conductivity_mass_in_electron_masses": {"300 K": [2.2, 2.2, 2.2, 2.6], "600 K": [3.1, 3.1, 3.1, 3.7], "900 K": [4.6, 4.6, 4.6, 5.2]}, "seebeck_mass_in_electron_masses": {"300 K": [3.3, 3.3, 3.4, 3.8], "600 K": [3.4, 3.4, 3.4, 3.3], "900 K": [3.3, 3.3, 3.3, 3.2]}, "highest_power_factor_over_relaxation_time_1e10_W_per_m_K2_s": {"300 K": 12, "600 K": 20, "900 K": 22}, "doping_at_that_power_factor_per_cm3": {"300 K": 6e+20, "600 K": 8e+20, "900 K": 1e+21}, "seebeck_coefficient_at_that_power_factor_microvolt_per_K": {"300 K": -129, "600 K": -181, "900 K": -200}, "gap_of_these_bands_eV": 5.09}, "ground_state": {"method": "r²SCAN", "program": "dft", "energy_above_hull_meV_per_atom": 0, "magnetic_order": "none"}, "notes_on_the_results": {"notes": ["The bands are r²SCAN's, corrected by a fit to HSE06's own levels at 41 k-points. Near the edges the fit misses a point that is left out of it by about 6 meV, on average.", "The bands have a gap of 5.09 eV, against a gap of 3.88 eV in r²SCAN with spin–orbit coupling.", "Within 0.3 eV of their bottom, the conduction bands have minima at the zone-boundary point k = (0.5, 0.5, 0) (2 valleys) and at the zone-boundary point k = (1, 0, −0.5) (one valley, 0.09 eV higher). Here k is in the reciprocal axes of the conventional cell. Valleys with a barrier of under 15 meV between them count as one.", "The highest power factor is sought among the dopings of 10¹⁷ to 10²¹ per cm³ that give the coefficient the carriers' own sign, and leave the Fermi level within 0.5 eV of the gap. At 900 K it is still rising at one of those limits."]}, "run_times": {"this_property": ["r²SCAN+SOC single point with band energies, 4 runs (13 atoms, 60 k-points): from 15 s (bands at 10 k-points) to 38 s (bands at 100 k-points) on 16 vCPUs (AMD EPYC), summing to 1.9 min.", "Gaussian-process model of a hybrid's correction to the bands, 3 runs: 1 to 2 s each on 4 vCPUs (AMD EPYC), summing to 4 s.", "HSE06+SOC single point with band energies, 2 runs (13 atoms, 3×3×3 k-mesh, light settings): 3.8 min (bands at 13 k-points) and 6.9 min (bands at 18 k-points) on 16 vCPUs (AMD EPYC).", "BoltzTraP2, band interpolation and Boltzmann transport (13 atoms, 12 bands, 161 irreducible k-points): 6 s on 4 vCPUs (AMD EPYC).", "BoltzTraP2, band interpolation and search for valleys (13 atoms, 12 bands, 161 irreducible k-points): 3 s on 4 vCPUs (AMD EPYC).", "Together these used 3.4 vCPU-hours."]}}